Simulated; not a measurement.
{"formula": "La2NiCu3Ga4", "space_group": "P-4m2", "property": "electric field gradients and quadrupole couplings", "method": {"name": "r²SCAN", "program": "our DFT code", "known_error": "In our tests on 74 crystals, 83 quadrupole couplings of various elements lay typically 10% from the measured ones, and within 25% four times in five, though small ones can be far off."}, "notes": ["The gradients are for atoms at rest. Vzz is the tensor's principal value of largest size. A coupling is the size of eQVzz/h, for the isotope's tabulated quadrupole moment Q (Stone, IAEA, INDC(NDS)-0833, 2021). A site's number counts its element's sites in the structure's order.", "The gradient at Ni is less sure than the known error says. In our repeats of gradients over 0.3 × 10²¹ V/m² that passed our other checks, our DFT code's and VASP's sizes differed by over a quarter at 17 of 48 sites of Ni and 12 of 44 of Ir, against 4% of all others."], "caution": "Some of these results are doubtful; see the notes after them.", "values": {"sites": {"La": {"Vzz_1e21_V_per_m2": 3.73, "asymmetry": 0.07, "isotope": "139La", "quadrupole_coupling_size_MHz": 18.6, "highest_NQR_line_MHz": 3.98}, "Ni": {"Vzz_1e21_V_per_m2": 0.78, "asymmetry": 0.0, "isotope": "61Ni", "quadrupole_coupling_size_MHz": 3.05, "highest_NQR_line_MHz": 1.52}, "Cu1": {"Vzz_1e21_V_per_m2": 1.16, "asymmetry": 0.0, "Vzz_axis": "along c", "isotope": "63Cu", "quadrupole_coupling_size_MHz": 6.18, "highest_NQR_line_MHz": 3.09}, "Cu2": {"Vzz_1e21_V_per_m2": -0.22, "asymmetry": 0.34, "Vzz_axis": "at right angles to c", "isotope": "63Cu", "quadrupole_coupling_size_MHz": 1.19, "highest_NQR_line_MHz": 0.605}, "Ga1": {"Vzz_1e21_V_per_m2": -5.39, "asymmetry": 0.0, "isotope": "69Ga", "quadrupole_coupling_size_MHz": 22.3, "highest_NQR_line_MHz": 11.2}, "Ga2": {"Vzz_1e21_V_per_m2": -5.36, "asymmetry": 0.0, "isotope": "69Ga", "quadrupole_coupling_size_MHz": 22.2, "highest_NQR_line_MHz": 11.1}, "Ga3": {"Vzz_1e21_V_per_m2": -1.0, "asymmetry": 0.77, "isotope": "69Ga", "quadrupole_coupling_size_MHz": 4.13, "highest_NQR_line_MHz": 2.26}}}, "structure": {"cell": {"a": 4.268, "c": 9.937}, "sites": [["La", "2g", 0, 0.5, 0.2449], ["Ni", "1a", 0, 0, 0], ["Cu", "1b", 0.5, 0.5, 0], ["Cu", "2g", 0, 0.5, 0.6314], ["Ga", "1c", 0.5, 0.5, 0.5], ["Ga", "1d", 0, 0, 0.5], ["Ga", "2g", 0, 0.5, 0.8818]], "relaxed_in": "r²SCAN", "starting_structure": "a calculated one from the Alexandria database"}, "ground_state": {"method": "r²SCAN", "program": "our DFT code", "energy_above_hull_meV_per_atom": 28, "magnetic_order": "none"}, "notes_on_the_results": {"notes": ["At Cu2, a coarser mesh of k-points changes the gradient by 15%.", "By Löwdin's projections, Cu1's d orbitals hold 9.68 electrons, and dxy + dx²−y² − (dxz + dyz)/2 − dz² is 0.00, with z along the axis of Vzz; Cu2's d orbitals hold 9.67 electrons, and dxy + dx²−y² − (dxz + dyz)/2 − dz² is +0.01, with z along the axis of Vzz. These counts move charge from anions to cations, so they compare only between sites with like neighbours, and to about 0.03 electron. A positive imbalance makes Vzz more positive, but uneven p orbitals, which aren't counted, often outweigh it.", "At La, Ni, Ga1, Ga2 and Ga3, a coarser mesh of k-points may change the gradient by up to a quarter, or by 0.04 × 10²¹ V/m² where it is small."]}, "run_times": {"this_property": ["Our DFT code, r²SCAN single point with electric field gradients (10 atoms, 2,250 k-points): 46 s on 16 vCPUs (AMD EPYC).", "Our DFT code, r²SCAN single point with electric field gradients (10 atoms, 1,024 k-points): 79 s on 4 vCPUs (AMD EPYC).", "Our DFT code, r²SCAN single point (10 atoms, 486 k-points): 66 s on 4 vCPUs (AMD EPYC).", "Together these used 22 vCPU-minutes."]}}